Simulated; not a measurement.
{"material": "amorphous B₀.₅Si₀.₅O₁.₀₇N₀.₄₆ on GaN", "family": "amorphous insulators on GaN and silicon carbide", "design": {"channel": "GaN", "host": "B", "guest": "Si", "share": 0.5, "nitrogen": 0.3}, "what": "one cell of amorphous B₀.₅Si₀.₅O₁.₀₇N₀.₄₆", "formula": "B25N23O53Si25", "method": "Quenched from the melt with the learned potential PET-MAD, which also gave the vibrations, and relaxed with its cell in r²SCAN (our DFT code). The gap with vibrations is from one snapshot, so its difference from the gap at rest is noisy. A gap is at Γ. It passes over one filled level for every 20 anions, and up to as many empty ones that are spread over fewer than ten atoms. The optical permittivity is from r²SCAN in VASP.", "check_against_measurements": {"summary": "Barriers for holes were compared with 18 photoemission values from three groups, mostly of simple oxides on GaN. A change of insulator within one group's values was 0.63 eV off, against 1.03 eV for predicting no change, but among the metal oxides alone it was hardly better than predicting no change. Barriers for electrons failed the same check (1.6 eV off, no better than no change), and oxynitrides, the interface's own dipole and the other properties are unchecked.", "properties": {"barrier for holes": {"bar": "missed, with an error in a change of 0.63 eV, where 0.5 was allowed and predicting no change gives 1.03", "least_change_taken_as_resolved": "0.65 eV"}}, "failed": {"barrier for electrons": "an error in a change of 1.63 eV, against a bar of 0.50 and 1.60 for predicting no change"}}, "known_limit": "Against 12 measured cases on GaN and SiC, ten of this method's conduction edges were within about 0.8 eV, as often high as low. MgO's was about 3 eV too low, and that of an oxide of Al and Ti 1.5 eV too high. So a change in the barrier for electrons between insulators was no better than predicting none.", "caveats": ["By our own rule, a cell is partly crystallised if its cations' strongest Bragg peak is over half a perfect crystal's. Glassy ones have 0.15 to 0.4 of it, and some lie between.", "The hybrid's gaps of these glasses can miss those of real films by about 2 eV either way. Silica's is 9.9 eV against a measured 8.9 (Afanas'ev and Stesmans, 2000), and MgO's barriers on GaN are 2.3 eV for holes and 0.1 for electrons, against a measured 1.2 and 2.8 (Supardan and colleagues, 2019)."], "quench_ps": 13.8, "partly_crystallised": false, "density_g_cm3": 2.366, "optical_permittivity_zz": 2.673, "gap_ev": {"r2scan": 4.778, "hse06": 5.777, "dielectric_dependent_pbe0": 7.712, "dielectric_dependent_pbe0_with_vibrations": 7.72}, "cations": {"B": {"anions_around": 3.0, "median_bond_angstrom": 1.38}, "Si": {"anions_around": 4.0, "median_bond_angstrom": 1.656}}, "largest_force_left_ev_angstrom": 0.031, "structure_from_learned_potential": {"lattice_angstrom": [[11.486, 0.0, 0.0], [0.0, 11.486, 0.0], [0.0, 0.0, 11.486]], "sites_fractional": [["Si", 0.9999, 0.4871, 0.8734], ["O", 0.8579, 0.5699, 0.3578], ["N", 0.887, 0.3828, 0.5141], ["O", 0.0791, 0.8055, 0.8611], ["N", 0.9101, 0.8917, 0.9655], ["O", 0.506, 0.7338, 0.9272], ["O", 0.4115, 0.6339, 0.1503], ["Si", 0.111, 0.1257, 0.3037], ["N", 0.6898, 0.8201, 0.8821], ["O", 0.0548, 0.4754, 0.3728], ["O", 0.7102, 0.6008, 0.8499], ["N", 0.3666, 0.0915, 0.0324], ["N", 0.5247, 0.4799, 0.7968], ["N", 0.6476, 0.9954, 0.5208], ["B", 0.3325, 0.6416, 0.3678], ["O", 0.2195, 0.7574, 0.6769], ["Si", 0.4342, 0.8707, 0.313], ["B", 0.101, 0.7645, 0.3906], ["Si", 0.228, 0.2637, 0.4888], ["Si", 0.1099, 0.7461, 0.1615], ["O", 0.27, 0.1682, 0.8288], ["Si", 0.4353, 0.3915, 0.0564], ["Si", 0.3829, 0.1832, 0.9104], ["B", 0.5461, 0.9621, 0.4864], ["Si", 0.8586, 0.4807, 0.6306], ["Si", 0.9225, 0.6735, 0.6823], ["B", 0.4146, 0.3071, 0.6278], ["O", 0.0921, 0.8443, 0.0617], ["O", 0.1687, 0.7353, 0.4825], ["B", 0.074, 0.1525, 0.6323], ["B", 0.2186, 0.4646, 0.9747], ["B", 0.1347, 0.7472, 0.5965], ["O", 0.8464, 0.6133, 0.5766], ["O", 0.7039, 0.2211, 0.4749], ["Si", 0.9141, 0.4418, 0.3745], ["Si", 0.5165, 0.058, 0.0181], ["B", 0.8312, 0.3121, 0.9363], ["N", 0.1623, 0.0759, 0.1736], ["O", 0.4295, 0.6672, 0.7466], ["O", 0.2123, 0.6618, 0.1125], ["Si", 0.8891, 0.1388, 0.7845], ["N", 0.139, 0.8271, 0.2842], ["B", 0.8668, 0.9586, 0.0654], ["N", 0.8614, 0.3556, 0.2654], ["Si", 0.8997, 0.6925, 0.3022], ["O", 0.5356, 0.4912, 0.0667], ["B", 0.4163, 0.7263, 0.8498], ["N", 0.0408, 0.1408, 0.7536], ["O", 0.8471, 0.3177, 0.0735], ["N", 0.5424, 0.5657, 0.5947], ["Si", 0.6752, 0.466, 0.8201], ["B", 0.624, 0.2933, 0.4075], ["O", 0.4088, 0.5879, 0.4402], ["B", 0.9867, 0.5618, 0.098], ["B", 0.5809, 0.8278, 0.9376], ["N", 0.9751, 0.7916, 0.3895], ["O", 0.0263, 0.4549, 0.1361], ["O", 0.5118, 0.1216, 0.8886], ["O", 0.0465, 0.2427, 0.0603], ["Si", 0.0575, 0.1049, 0.0685], ["O", 0.4456, 0.9268, 0.4476], ["O", 0.1247, 0.2503, 0.5872], ["B", 0.0348, 0.8916, 0.3297], ["Si", 0.8229, 0.8845, 0.8436], ["O", 0.0447, 0.2453, 0.2737], ["O", 0.3156, 0.7852, 0.8754], ["O", 0.0223, 0.7545, 0.6277], ["O", 0.7201, 0.3701, 0.9102], ["B", 0.0272, 0.8465, 0.9617], ["B", 0.567, 0.2396, 0.1981], ["O", 0.6122, 0.6365, 0.1896], ["O", 0.3614, 0.9644, 0.2357], ["O", 0.7578, 0.9396, 0.1091], ["O", 0.2104, 0.9642, 0.7696], ["O", 0.9617, 0.5788, 0.9823], ["Si", 0.6595, 0.9891, 0.2008], ["O", 0.6637, 0.3114, 0.1675], ["O", 0.0602, 0.0581, 0.5589], ["B", 0.5159, 0.6199, 0.4811], ["O", 0.7759, 0.7593, 0.2822], ["Si", 0.7367, 0.0756, 0.4402], ["N", 0.5814, 0.1034, 0.1432], ["O", 0.591, 0.6871, 0.4164], ["Si", 0.2045, 0.8261, 0.7988], ["O", 0.563, 0.2354, 0.328], ["O", 0.3656, 0.3582, 0.7228], ["O", 0.9284, 0.3686, 0.8865], ["Si", 0.1571, 0.0826, 0.8245], ["N", 0.7252, 0.4346, 0.679], ["Si", 0.2968, 0.0442, 0.1456], ["O", 0.3604, 0.7528, 0.3289], ["N", 0.8746, 0.1138, 0.4802], ["B", 0.4969, 0.576, 0.7114], ["N", 0.9558, 0.5356, 0.7369], ["O", 0.8384, 0.1886, 0.9049], ["B", 0.1725, 0.4813, 0.3807], ["O", 0.2326, 0.5794, 0.3378], ["O", 0.2334, 0.3921, 0.4312], ["N", 0.3046, 0.475, 0.0607], ["O", 0.8373, 0.0058, 0.7723], ["N", 0.0263, 0.0119, 0.3576], ["O", 0.1111, 0.0499, 0.9524], ["O", 0.7355, 0.0453, 0.3055], ["O", 0.8387, 0.2209, 0.6795], ["B", 0.7398, 0.7131, 0.8321], ["B", 0.4368, 0.3918, 0.8153], ["N", 0.1448, 0.4703, 0.8918], ["Si", 0.6098, 0.432, 0.585], ["B", 0.3073, 0.592, 0.1105], ["O", 0.215, 0.1605, 0.3927], ["B", 0.7766, 0.3321, 0.1745], ["O", 0.9375, 0.0437, 0.1118], ["N", 0.419, 0.3276, 0.9227], ["N", 0.9851, 0.6634, 0.1797], ["Si", 0.9771, 0.3226, 0.1615], ["O", 0.4584, 0.291, 0.152], ["O", 0.6296, 0.4075, 0.443], ["Si", 0.8386, 0.2453, 0.5422], ["N", 0.5741, 0.8681, 0.258], ["Si", 0.639, 0.7342, 0.2883], ["B", 0.9825, 0.0545, 0.4693], ["O", 0.5426, 0.9218, 0.0009], ["N", 0.8413, 0.7559, 0.7705], ["B", 0.5209, 0.5878, 0.1332], ["O", 0.3515, 0.2428, 0.5513], ["O", 0.5314, 0.3157, 0.611]]}, "structure_after_r2scan": {"lattice_angstrom": [[11.558, -0.184, 0.052], [-0.184, 11.225, 0.106], [0.052, 0.106, 11.593]], "sites_fractional": [["Si", 0.9994, 0.4926, 0.8724], ["O", 0.8518, 0.569, 0.3557], ["N", 0.8855, 0.3853, 0.5135], ["O", 0.0756, 0.7931, 0.8645], ["N", 0.9136, 0.8894, 0.9666], ["O", 0.5001, 0.7309, 0.9256], ["O", 0.4057, 0.6269, 0.1609], ["Si", 0.1134, 0.1324, 0.3028], ["N", 0.6917, 0.8117, 0.8902], ["O", 0.0514, 0.4815, 0.3699], ["O", 0.7158, 0.5897, 0.8605], ["N", 0.3697, 0.0844, 0.0303], ["N", 0.5276, 0.4777, 0.796], ["N", 0.6628, 0.9789, 0.5151], ["B", 0.3311, 0.6492, 0.3721], ["O", 0.2102, 0.7462, 0.6778], ["Si", 0.4395, 0.8806, 0.316], ["B", 0.099, 0.7651, 0.3885], ["Si", 0.2256, 0.2689, 0.4911], ["Si", 0.111, 0.7481, 0.1608], ["O", 0.2782, 0.1603, 0.8219], ["Si", 0.4289, 0.3901, 0.0562], ["Si", 0.385, 0.178, 0.9082], ["B", 0.5572, 0.9551, 0.4874], ["Si", 0.8591, 0.4822, 0.63], ["Si", 0.9209, 0.6798, 0.6814], ["B", 0.412, 0.3085, 0.6306], ["O", 0.0975, 0.8462, 0.058], ["O", 0.1641, 0.7412, 0.4827], ["B", 0.0724, 0.1481, 0.6337], ["B", 0.2137, 0.4651, 0.9752], ["B", 0.1289, 0.7514, 0.5951], ["O", 0.8461, 0.6181, 0.5767], ["O", 0.705, 0.2156, 0.4746], ["Si", 0.9119, 0.4422, 0.3726], ["Si", 0.5197, 0.0578, 0.016], ["B", 0.8298, 0.3067, 0.9377], ["N", 0.169, 0.0854, 0.1749], ["O", 0.4333, 0.6662, 0.7426], ["O", 0.2101, 0.6599, 0.1155], ["Si", 0.8933, 0.1363, 0.7861], ["N", 0.1393, 0.83, 0.2815], ["B", 0.8719, 0.9574, 0.0646], ["N", 0.8615, 0.3543, 0.2632], ["Si", 0.896, 0.6944, 0.2979], ["O", 0.5283, 0.4958, 0.0627], ["B", 0.4146, 0.7218, 0.8456], ["N", 0.0434, 0.1353, 0.7555], ["O", 0.845, 0.3106, 0.0747], ["N", 0.5437, 0.5634, 0.5931], ["Si", 0.6751, 0.4569, 0.8212], ["B", 0.6254, 0.2885, 0.4079], ["O", 0.4013, 0.5962, 0.4498], ["B", 0.9836, 0.5666, 0.0939], ["B", 0.581, 0.8228, 0.9394], ["N", 0.9743, 0.7898, 0.3858], ["O", 0.0244, 0.4592, 0.1314], ["O", 0.5146, 0.1229, 0.8866], ["O", 0.0467, 0.2463, 0.059], ["Si", 0.0651, 0.1069, 0.0694], ["O", 0.4533, 0.9293, 0.4515], ["O", 0.1224, 0.2502, 0.5877], ["B", 0.036, 0.8936, 0.3267], ["Si", 0.8232, 0.8806, 0.8487], ["O", 0.0455, 0.2505, 0.2705], ["O", 0.3117, 0.7739, 0.8703], ["O", 0.0177, 0.77, 0.625], ["O", 0.7167, 0.3558, 0.9099], ["B", 0.0282, 0.842, 0.9625], ["B", 0.5674, 0.2414, 0.1967], ["O", 0.6074, 0.6398, 0.1872], ["O", 0.3682, 0.9821, 0.248], ["O", 0.7601, 0.9452, 0.1039], ["O", 0.2053, 0.9565, 0.7696], ["O", 0.9604, 0.585, 0.9792], ["Si", 0.6644, 0.9948, 0.1956], ["O", 0.6616, 0.3223, 0.1691], ["O", 0.0547, 0.0537, 0.5614], ["B", 0.513, 0.6202, 0.4824], ["O", 0.7749, 0.7622, 0.2777], ["Si", 0.7433, 0.0721, 0.4337], ["N", 0.585, 0.1079, 0.138], ["O", 0.5896, 0.6849, 0.4124], ["Si", 0.1996, 0.8149, 0.7989], ["O", 0.5659, 0.2304, 0.3272], ["O", 0.3638, 0.3611, 0.7235], ["O", 0.924, 0.3718, 0.8875], ["Si", 0.1595, 0.0785, 0.824], ["N", 0.7254, 0.4315, 0.6796], ["Si", 0.3027, 0.0516, 0.151], ["O", 0.3611, 0.7614, 0.3293], ["N", 0.8784, 0.1156, 0.4756], ["B", 0.5005, 0.5743, 0.7093], ["N", 0.9572, 0.5394, 0.7341], ["O", 0.8425, 0.1819, 0.9064], ["B", 0.1679, 0.4885, 0.3824], ["O", 0.2303, 0.5886, 0.3392], ["O", 0.2269, 0.4013, 0.4366], ["N", 0.2979, 0.4708, 0.0621], ["O", 0.8353, 0.0026, 0.7735], ["N", 0.029, 0.0142, 0.3583], ["O", 0.1189, 0.0541, 0.9549], ["O", 0.7412, 0.0527, 0.2985], ["O", 0.8459, 0.2179, 0.679], ["B", 0.7409, 0.7053, 0.8389], ["B", 0.4351, 0.3919, 0.8157], ["N", 0.1428, 0.4769, 0.8919], ["Si", 0.6111, 0.4286, 0.5856], ["B", 0.3019, 0.5877, 0.1159], ["O", 0.2143, 0.169, 0.3926], ["B", 0.7759, 0.3321, 0.1747], ["O", 0.9476, 0.0373, 0.115], ["N", 0.4144, 0.327, 0.9238], ["N", 0.9813, 0.6674, 0.1767], ["Si", 0.9756, 0.3228, 0.1592], ["O", 0.456, 0.2895, 0.1542], ["O", 0.6291, 0.4038, 0.4451], ["Si", 0.8394, 0.243, 0.543], ["N", 0.5764, 0.8736, 0.2576], ["Si", 0.6377, 0.7362, 0.2859], ["B", 0.9835, 0.0539, 0.4686], ["O", 0.5474, 0.9201, 0.0002], ["N", 0.8391, 0.7538, 0.773], ["B", 0.5147, 0.5879, 0.1352], ["O", 0.3478, 0.2489, 0.5516], ["O", 0.5294, 0.3103, 0.6172]]}, "run_times": ["r²SCAN and HSE06 on the channel's crystal in our DFT code (4 atoms): 11 s on 16 vCPUs (Intel Xeon).", "melt, quench and vibrations of the glass with PET-MAD, 6 runs (126 atoms): 2,983 to 3,091 s each on 4 vCPUs (AMD EPYC).", "r²SCAN relaxation of the glass in our DFT code, 6 runs (126 atoms): 103 to 476 s each on 16 vCPUs (AMD EPYC).", "levels of the glass in our DFT code, once with HSE06 and twice with dielectric-dependent PBE0, 6 runs (126 atoms): 282 to 423 s each on 16 vCPUs (AMD EPYC, Intel Xeon).", "melt and quench of the insulator on the channel with PET-MAD, 10 runs (312 atoms): 1,019 to 1,693 s each on 16 vCPUs (AMD EPYC, Intel Xeon).", "r²SCAN relaxation of the stack in our DFT code, 10 runs (402 atoms): 353 to 1,371 s each on 16 vCPUs (AMD EPYC, Intel Xeon)."]}